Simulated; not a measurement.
{"film": "amorphous In–Ga–Zn oxide (In:Ga:Zn = 2:3:1)", "defect": "an oxygen vacancy", "series": "Oxygen vacancies in amorphous In–Ga–Zn oxide (In:Ga:Zn = 2:3:1), from site to site", "method": "Plane-wave PAW DFT in our DFT code, at the one k-point (¼, ¼, ¼) and at the film's own fixed lattice. r²SCAN found the structures, with the middle of a smooth cutoff at 330 eV in the searches and then at 540 eV. HSE06, DD-PBE0 and HISS are single points at those structures, at 510 eV. DD-PBE0 has 1/ε∞ = 0.282 of exact exchange, by the film's calculated ε∞, and HISS is a double range-separated hybrid. An even number of electrons was relaxed without spin, and then tested for a lower magnetic state in r²SCAN, but in the hybrids only at saddles with a narrow gap. \"HSE06, relaxed\" is no single point, but has each structure converged again in HSE06. At each charge DFT relaxed starting structures about the site, and for a full shell that stayed there a learned potential proposed more. The lowest form at the site was taken, which needn't be the lowest in the cell. Where hops were searched, it then settled, step by step, into any lower minimum that it reaches with its electrons kept, either over less than 0.2 eV or, if that minimum is no hop away, by a way no higher than its lowest hop. Values are for the settled form unless they say otherwise. A vacancy lies at that O site of the perfect film which is left over when all O are matched to those by the least movement, so it can move while trapped electrons stay on some of the same metals. An ionised one often settles at another site, and its main level then includes that move. Annealing, which wasn't done, would let an ionised one find lower sites and the glass close up further about it, and so raise its levels. A formation energy has the Fermi level at the conduction edge, counts O from ½O₂ and H from ½H₂ at rest, and has Kumagai and Oba's correction for a charge's images. A level (q/q′) is the Fermi level at which those charges tie. Levels are counted from the same method's conduction edge in the perfect cell, with its atoms at rest, so a negative one is in the gap and a positive one in the band. That edge is at Γ, from a 2×2×2 mesh. Electrons that spread over more than a quarter of the atoms are the band's, and give no value. Atoms' shares and charges, lengths and harmonic wavenumbers are r²SCAN's. A free energy adds the ideal gas and three modes for each atom that comes or goes, and no other change in the film's vibrations or edges. To see whether the glass itself had relaxed, each full shell's form was undone, with any missing O put back in the best of up to 25 holes. A form one hop away wasn't, and may include such a gain. It's the end of one of the lowest few hops, and others may end lower. In, Ga and Zn count as bonded to O within 2.65, 2.35 and 2.5 Å, and to H within 2.45, 2.2 and 2.25. A bond to O is broken or made if it passes that by 0.15 Å on both sides. Coordinates are in Å from the O, the vacant site, the H or the middle of two H.", "film's_making": "The film is modelled by 8 cubic, periodic and stoichiometric cells of 174 atoms, with no surface and no hydrogen of their own. A learned potential cooled each from a melt, at 10 K/ps from 1,900 to 700 K, at no pressure. r²SCAN relaxed the cells to zero pressure, though a cube keeps a shear stress of about 1 GPa, and aged them: it put a vacancy (neutral, and +2) or a proton at each O, or a hydride beside each metal atom, relaxed, undid that and relaxed again, and kept any form that was over 0.04 eV lower with no O–O or metal–metal bond. A wider search can still find lower ones. A sputtered or ALD film isn't made so, and its structure may differ.", "known_errors": "At 34 sites r²SCAN's search was repeated with twice the effort and another seed. Of their 60 forms, 49 kept their energy within 0.05 eV. Seven came out lower, by up to 0.4 eV (about 30% of r²SCAN's gap), and four higher, by up to 0.75. Forms in five compositions were relaxed again in cells eight times as large, in r²SCAN at the lower cutoff and with no new search. Some bare vacancies then gave their electrons to the band, and fell by 0.4 to 1.5 eV (30% of r²SCAN's gap or more), so the small cell can hold forms that a film wouldn't. They were all three neutral ones whose filled level lay within 0.3 eV of the conduction edge, three of 13 from there to 0.7, and seven of nine at +1 within 0.6, but none of 13 deeper forms. With electrons kept at the defect, 39 levels moved by 0.05 eV (root mean square; 4% of that gap), and 81 formation energies by 0.06, but 20 others, in which more than five atoms move over 0.5 Å, by 0.18 (15%). At the same structures, 16 r²SCAN levels differed in VASP by 0.04 eV, and 40 formation energies by 0.07 (root mean squares; 3 and 5% of the gap). From each method's conduction edge, 29 levels lay on average 0.57 eV higher in r²SCAN than in the RPA with G₀W₀'s edge, and 0.40 higher in HSE06 (19 and 14% of G₀W₀'s gap). DD-PBE0's and HISS's differed from the RPA's by 2 and 5% of it (root mean squares), though their gaps are 17% wider. Where the ionised vacancy barely stays at its site, how far it settles depends on the search. ", "lab_check": "We found no measured thermodynamic level or formation energy of this defect in an amorphous film, so those and their trends with composition are unchecked. In crystalline ZnO, each method makes the vacancy deep, with no stable +1 charge, as is observed. Its filled level's depth there was 32% (1.0 eV) less than its absorption peak's energy in HSE06, which misses our bar of 0.8 eV, and 9 to 11% less in DD-PBE0 and HISS. With no bar set, 53 neutral vacancies' filled levels in amorphous InGaZnO₄ were compared with the mean optical depths of states in two sorts of transistor, which were put down to vacancies only by comparison with DFT. On average HSE06's were 17 and 31% too shallow, DD-PBE0's 36 and 13% too deep, and HISS's within 15%. HSE06's gap of amorphous InGaZnO₄ is 21% under measured ones, and DD-PBE0's and HISS's are 8 to 9% over.", "cell": {"atoms": "In24 Ga36 Zn12 O102", "side_Å": 12.92, "film's_density_g/cm³": 5.81}, "site": "cell 8, site 117 (In2Ga2), an O that was chosen at random, apart from its cell's others", "that_O_in_the_perfect_film": {"its_metals_(and_how_many_O_each_has)": "Ga at 1.95 Å (5 O), Ga at 2.12 Å (5 O), In at 2.13 Å (7 O), In at 2.30 Å (6 O)", "Bader_charge_e": -1.33, "electron's_potential_energy_over_the_mean_at_O_eV": -0.17, "atoms_within_3.5_Å_xyz": "O 0.00 0.00 0.00; Ga -1.19 1.44 0.57; Ga 1.00 -0.09 -1.87; In 1.63 0.60 1.23; In -0.58 -2.22 -0.07; O 0.08 -1.73 -1.99; O 2.39 0.88 -1.10; O -2.09 0.31 1.89; O -0.24 1.06 -2.68; O -0.17 2.23 1.90; O 0.78 -0.71 2.80; O -0.73 2.89 -0.60; O -2.48 -1.53 -1.16; Zn -1.64 -0.41 -2.68; Ga -1.04 -0.77 2.97; O -1.32 -2.38 1.87; O -2.89 1.61 -0.28; O 1.24 -3.05 0.90"}, "cell's_gap_eV": {"r²SCAN": 1.4, "HSE06": 2.5, "DD-PBE0": 3.52, "HISS": 3.47, "HSE06, relaxed": 2.58}, "calculated_static_permittivity_in_the_correction": 12.9, "charges": [{"charge": "+2", "starting_structures": "31, of which 10 went to another place or bonding", "has_settled_at_another_O_site": {"its_metals_(and_how_many_O_each_has)": "Ga at 1.88 Å (5 O), Ga at 1.89 Å (4 O), In at 2.09 Å (6 O), Zn at 2.27 Å (5 O)", "Bader_charge_e": -1.31, "electron's_potential_energy_over_the_mean_at_O_eV": -0.09}, "from_the_chosen_site_Å": 2.64, "film's_change": {"furthest_move": "O by 1.80 Å", "move_over_0.5_Å": "12 O, 4 Ga, 2 Zn and 2 In", "bonds_broken": "2 In–O, 4 Ga–O and 2 Zn–O", "bonds_made": "5 In–O, 6 Ga–O and 6 Zn–O"}, "atoms_within_3.5_Å_xyz": "O 0.25 1.04 1.21; O -0.55 0.80 -1.50; In -0.56 -0.80 1.76; Ga 1.02 1.70 -0.51; Zn -1.54 1.61 0.03; Ga -0.88 -0.97 -2.01; O -2.43 -0.01 0.93; O 2.50 0.53 -0.90; O 0.84 -1.52 -2.25; O -1.80 -2.22 -1.01; O -0.15 -2.91 1.19; O 1.43 -1.29 2.70; O -0.21 3.32 -0.22; Ga 2.49 -0.72 -2.23", "formation_energy_eV": {"r²SCAN": 2.71, "HSE06": 2.98, "DD-PBE0": 3.89, "HISS": 4.25, "HSE06, relaxed": 3.08}, "of_which_the_images'_correction_in_r²SCAN_eV": 0.32, "a_lower_form_one_hop_away": {"hop": "the vacancy moves", "barrier_in_r²SCAN_eV": 0.36, "formation_energy_eV": {"r²SCAN": 2.63, "HSE06": 2.91, "DD-PBE0": 3.81, "HISS": 4.0, "HSE06, relaxed": 3.0}}, "formation_energy_at_the_chosen_site,_before_it_settles_eV": {"r²SCAN": 3.89, "HSE06": 4.21, "DD-PBE0": 5.16, "HISS": 5.62, "HSE06, relaxed": 4.29}}, {"charge": "+1", "starting_structures": "6, of which 4 gave electrons to the conduction band", "trapped_electrons": {"of_the_highest_filled_level": "In with 5 O has 24% (and gains 0.39 e), In with 5 O has 7% (and gains 0.12 e), Ga with 4 O has 6% (and gains 0.11 e)", "closest_of_those_metals": "In–Ga at 3.22 Å, against 3.02 in the perfect film"}, "film's_change": {"furthest_move": "O by 0.74 Å", "move_over_0.5_Å": "1 O and 1 Ga", "bonds_made": "1 Ga–O and 1 Zn–O"}, "trapped_electrons'_Kohn–Sham_level_eV": {"r²SCAN": -0.4, "HSE06": -0.83, "DD-PBE0": -1.68, "HISS": -1.29, "HSE06, relaxed": -1.18}, "formation_energy_eV": {"r²SCAN": 4.49, "HSE06": 4.57, "DD-PBE0": 5.09, "HISS": 5.5, "HSE06, relaxed": 4.59}, "of_which_the_images'_correction_in_r²SCAN_eV": 0.12}, {"charge": "0", "starting_structures": "36, of which 6 gave electrons to the conduction band", "trapped_electrons": {"of_the_highest_filled_level": "Ga with 3 O has 21% (and gains 0.72 e), In with 5 O has 15% (and gains 0.49 e)", "closest_of_those_metals": "Ga–In at 2.66 Å, against 3.02 in the perfect film"}, "film's_change": {"furthest_move": "O by 1.60 Å", "move_over_0.5_Å": "6 O, 1 Ga, 1 Zn and 1 In", "bonds_broken": "1 In–O, 2 Ga–O and 1 Zn–O", "bonds_made": "2 In–O, 2 Ga–O and 3 Zn–O"}, "atoms_within_3.5_Å_xyz": "Ga -1.10 1.01 0.68; In 1.49 0.47 0.99; O 0.20 -1.47 -1.97; In -0.47 -2.43 -0.21; O -0.22 1.38 -2.28; Ga 1.25 0.03 -2.46; O 2.40 0.84 -1.23; O -2.19 0.08 1.90; Zn -1.55 -0.23 -2.49; O -2.58 1.39 -0.40; O 0.80 -0.84 2.78; O -2.36 -1.60 -1.11; O -0.68 2.50 1.72; Ga -1.02 -0.89 2.95; O -1.20 -2.48 1.75; O 1.77 2.67 0.68; O 1.49 -2.96 0.74", "trapped_electrons'_Kohn–Sham_level_eV": {"r²SCAN": -1.22, "HSE06": -1.9, "DD-PBE0": -2.82, "HISS": -2.54, "HSE06, relaxed": -1.96}, "formation_energy_eV": {"r²SCAN": 4.06, "HSE06": 3.89, "DD-PBE0": 3.97, "HISS": 4.39, "HSE06, relaxed": 3.88}}], "level_(+2/0)_from_the_conduction_edge_eV": {"r²SCAN": 0.68, "HSE06": 0.46, "DD-PBE0": 0.04, "HISS": 0.07, "HSE06, relaxed": 0.4}, "that_level_with_the_lower_forms_one_hop_away_eV": {"r²SCAN": 0.71, "HSE06": 0.49, "DD-PBE0": 0.08, "HISS": 0.19, "HSE06, relaxed": 0.44}, "stable_charge_at_the_conduction_edge,_before_any_hop": {"r²SCAN": "+2", "HSE06": "+2", "DD-PBE0": "+2", "HISS": "+2", "HSE06, relaxed": "+2"}, "those_methods_agree_on_it": true, "levels_with_every_charge_at_the_chosen_site_eV": {"(+2/0)": {"r²SCAN": 0.09, "HSE06": -0.16, "DD-PBE0": -0.6, "HISS": -0.62, "HSE06, relaxed": -0.21}, "(+2/+1)": {"r²SCAN": 0.6, "HSE06": 0.36, "DD-PBE0": -0.07, "HISS": -0.12, "HSE06, relaxed": 0.3}, "(+1/0)": {"r²SCAN": -0.43, "HSE06": -0.68, "DD-PBE0": -1.12, "HISS": -1.12, "HSE06, relaxed": -0.71}}, "correlation_energy_U_there,_the_second_electron's_level_less_the_first's_eV": {"r²SCAN": -1.03, "HSE06": -1.04, "DD-PBE0": -1.05, "HISS": -1.0, "HSE06, relaxed": -1.01}, "repeats": [{"method": "Exact exchange with RPA correlation in our DFT code, on r²SCAN's orbitals, with a screening cutoff of 200 eV and at the same k-point and structures. The program warns of so coarse a mesh, but in one InGaZnO₄ cell a 2×2×2 one moved a level and two barriers by under 0.01 eV (about 1% of a barrier). The gap and the edge are G₀W₀'s, on r²SCAN, with a 2×2×2 mesh and a screening cutoff of 100 eV, and the images' correction is r²SCAN's.", "cell's_gap_eV": 2.93, "level_(+2/0)_from_the_conduction_edge_eV": 0.13}], "notes": ["At charge +2, the film doesn't go back once the defect is undone, but in r²SCAN stays 0.52 eV over where it began.", "At charge +1, in r²SCAN, the highest filled level lies over the conduction edge or within 0.6 eV of it, so in a larger cell the band may take its electrons."], "note_on_the_runs": "A run of rough relaxations has up to four, with the time of all and the steps of the longest.", "run_times": ["rough r²SCAN relaxations of a search, in our DFT code, 47 runs (173 to 174 atoms): 79 to 2,216 s each on 4 vCPUs (AMD EPYC, Intel Xeon).", "relaxations with a learned potential, and not DFT, 2 runs (173 atoms): 6 to 8 s each on one shared H100.", "r²SCAN relaxation and single point, in our DFT code, 7 runs (173 to 174 atoms): 185 to 622 s each on 8 vCPUs (AMD EPYC, Intel Xeon).", "single points in HSE06, DD-PBE0, HISS, with the search for lower states, in our DFT code, 4 runs (173 to 174 atoms): 42 to 48 s each on one H100.", "HSE06 relaxation and single point, in our DFT code, 4 runs (173 to 174 atoms): 23 to 29 s each on one H100.", "single points in HSE06, DD-PBE0, HISS, with the search for lower states, in our DFT code (173 atoms): 2,967 s on 16 vCPUs (AMD EPYC).", "HSE06 relaxation and single point, in our DFT code (173 atoms): 1,283 s on 16 vCPUs (AMD EPYC).", "the molecule O₂ in each method, in our DFT code (2 atoms): 42 s on one H200.", "r²SCAN force constants by finite differences, in our DFT code (174 atoms): 464 s on 8 vCPUs (Intel Xeon).", "single point with r²SCAN, then GW, in our DFT code (174 atoms): 47 s on one H100.", "single point with r²SCAN, then the RPA, in our DFT code, 2 runs (173 atoms): 96 to 101 s each on one H100.", "single points in r²SCAN, HSE06, DD-PBE0, HISS, with the search for lower states, in our DFT code (174 atoms): 132 s on one H100.", "single points in HSE06, with the search for lower states, in our DFT code (174 atoms): 39 s on one H100."]}